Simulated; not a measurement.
{"formula": "Rb3La3PaS8", "space_group": "R-3m", "property": "electric field gradients and quadrupole couplings", "method": {"name": "r²SCAN+rVV10", "program": "dft", "known_error": "In our tests on 74 crystals, none a known magnet or with a U, 83 quadrupole couplings lay typically 10% from the measured ones, but small ones can be far off, and in four salts with nearly degenerate d orbitals Fe's Mössbauer splittings were mostly 1.6 to 3 times too large."}, "notes": ["The gradients are for atoms at rest. Vzz is the tensor's principal value of largest size. A coupling is the size of eQVzz/h, for the isotope's tabulated quadrupole moment Q (Stone, IAEA, INDC(NDS)-0833, 2021). A site's number counts its element's sites in the structure's order.", "Spin–orbit coupling is left out, which can move the gradients at and beside Pa. In our tests it moved some heavy elements' by next to nothing, and Bi's in Bi₂Se₃ by over half.", "The gradients are those of the magnetic state, whose order, uneven filling of the orbitals or slight distortion can give a site a gradient or an asymmetry that the structure's symmetry forbids. Where it makes a site's atoms differ, the largest is given. An NQR line leaves out the hyperfine field of that order, which would split it.", "The remaining notes are on the crystal's structure and ground state.", "Few compounds of Pa have been made, so a missing competing phase is likelier than usual.", "A partly filled 5f shell has several states in r²SCAN, and a calculation can end in one that is up to 0.1 eV per atom above the lowest, with another gap and another ranking of the magnetic orders.", "r²SCAN puts the filled 5f levels of protactinium too high and the empty ones too low, so the real gap may be much wider than r²SCAN's.", "With spin–orbit coupling a gap in r²SCAN+rVV10 is usually too narrow, so it needn't be nearer the real one than the gap without.", "r²SCAN+rVV10 can choose the wrong magnetic order, or give one to a crystal that really has none."], "caution": "The crystal's structure or ground state is in some doubt; see the notes after the results.", "structure": {"cell": {"a": 8.488, "c": 23.026}, "sites": [["Rb", "9d", 0.5, 0, 0.5], ["La", "9e", 0.5, 0, 0], ["Pa", "3a", 0, 0, 0], ["S", "6c", 0, 0, 0.2669], ["S", "18h", 0.1585, 0.8415, 0.0638]], "relaxed_in": "r²SCAN+rVV10", "starting_structure": "a calculated one from the Alexandria database"}, "values": {"sites": {"Rb": {"Vzz_1e21_V_per_m2": -4.7, "asymmetry": 0.18, "isotope": "87Rb", "quadrupole_coupling_size_MHz": 15.2, "highest_NQR_line_MHz": 7.63}, "La": {"Vzz_1e21_V_per_m2": 8.13, "asymmetry": 0.21, "Vzz_axis": "at 73° to its shortest bond (to S)", "isotope": "139La", "quadrupole_coupling_size_MHz": 40.5, "highest_NQR_line_MHz": 8.64}, "Pa": {"Vzz_1e21_V_per_m2": null}, "S1": {"Vzz_1e21_V_per_m2": 0.96, "asymmetry": 0.0, "isotope": "33S", "quadrupole_coupling_size_MHz": 1.61, "highest_NQR_line_MHz": 0.806}, "S2": {"Vzz_1e21_V_per_m2": 0.57, "asymmetry": 0.46, "isotope": "33S", "quadrupole_coupling_size_MHz": 0.954, "highest_NQR_line_MHz": 0.494}}}, "ground_state": {"method": "r²SCAN+rVV10", "program": "dft", "energy_above_hull_meV_per_atom": 28, "magnetic_order": "ferromagnetic", "kind_of_order_is_decided_in_this_method": false}, "notes_on_the_results": {"notes": ["In 10²¹ V/m², Vzz comes out as +15.1 (asymmetry 0.00) at Pa. That isn't given as a value, since the f shell may be partly filled, and this calculation can't be relied on for which of its orbitals are filled.", "The remaining notes are on the crystal's structure and ground state.", "The ground state's moments on protactinium are the spins alone, without the orbital moments that spin–orbit coupling brings. The real moments on protactinium, and their order, may be quite different, or they may vanish.", "The magnetic order is undecided, since the lowest states are too close to rank with confidence. The spins lie 8.5 Å or more apart and hardly couple, so they would be paramagnetic at all but the lowest temperatures.", "The gap depends on the order: in r²SCAN+rVV10 and on the same k-points, another state, with opposed spins and no net moment, has a gap that is 0.05 eV wider."]}, "run_times": {"this_property": ["r²SCAN+rVV10 single point with electric field gradients (15 atoms, 128 k-points, spin-polarised): 21 s on 16 vCPUs (AMD EPYC)."]}}